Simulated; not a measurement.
{"formula": "PrScO3", "space_group": "Pnma", "property": "the gap and the moments in a hybrid functional", "method": {"name": "a hybrid functional, starting from the crystal as relaxed in r²SCAN", "program": "dft", "settings": {"hybrid": "PBE0"}, "run_in": "PBE0", "as_run": ["The DFT code calculated the crystal as relaxed in r²SCAN, with no atom moved, in PBE0, which has 25% exact exchange at every range, with the rest of exchange and correlation from PBE."], "in_general": "Bands and any moments are made self-consistent in the hybrid from the ground state's magnetic order, with atoms held and without spin–orbit coupling. The less a crystal screens, the more exact exchange it needs. In our tests against 125 nonmagnetic solids' measured gaps, HSE06 was mostly nearer where PBE0 gave under 5 eV, which averaged 0.5 too wide. PBE0 was nearer above. Beyond 6.5 eV both fell short. The DFT code gives the levels and the moments, and our own scripts find the band edges among them.", "caveats": ["The 4f electrons of Pr are held in the core, so these bands lack their levels, some of which may really lie inside a gap.", "Our PAW files hold the 4f electrons of Pr in the core, as those of a trivalent ion, so its 4f moments and levels are left out unless a method treats that shell by name."]}, "notes": ["The DFT code calculated the crystal as relaxed in r²SCAN, with no atom moved, in PBE0, which has 25% exact exchange at every range, with the rest of exchange and correlation from PBE.", "The 4f electrons of Pr are held in the core, so these bands lack their levels, some of which may really lie inside a gap."], "values": {"band_gap_by_PBE0_in_eV": 6.84}, "structure": {"cell": {"a": 5.812, "b": 8.054, "c": 5.618}, "sites": [["Pr", "4c", 0.0536, 0.25, 0.4855], ["Sc", "4a", 0, 0, 0], ["O", "4c", 0.4638, 0.25, 0.603], ["O", "8d", 0.2023, 0.5548, 0.7017]], "relaxed_in": "r²SCAN", "starting_structure": "a measured one from the Crystallography Open Database"}, "notes_on_the_results": {"notes": ["Band gap (PBE0): 6.84 eV, direct, at Γ. r²SCAN's own gap is 4.88 eV, and direct."]}, "run_times": {"this_calculation": ["PBE0 single point with band energies (20 atoms, 24 k-points, bands at 6 k-points): 72 s on 16 vCPUs (AMD EPYC)."]}}